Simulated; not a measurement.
{"formula": "YCo2Ga3", "space_group": "P6/mmm", "property": "magnetic ground state among collinear orders", "method": {"name": "r²SCAN", "program": "dft", "known_error": "On metals of V to Ni other than oxides and halides in our tests, it told rightly whether a magnet has a net moment or is an antiferromagnet in 82 of 96, made strong magnets' net moments 14% too large on average, and gave moments to 13 of 22 that have no magnetic order. Its competing phases and elements may have used any of our builds. Put on one zero, their energies agreed within 0.13 meV per atom in nine of ten, but about one magnetic run in fifty ended in another state."}, "notes": ["The moments are spins alone, and a site's is that within a sphere whose radius is about 0.4 of its atom's shortest bond.", "r²SCAN puts the magnetic metals Cr, Fe and Co too low in energy beside many of their compounds, so one that has been made can seem unstable, most of all where that element is among its competing phases.", "Plain r²SCAN's moments in the antiferromagnetic metals that we tested were about right where the measured ones are large, but 1 to 2 μB too high where those are about 2 μB or less. Plain r²SCAN also gives moments, small or large, to many metals that have no magnetic order."], "caution": "Some of these results are doubtful; see the notes after them.", "structure": {"cell": {"a": 5.217, "c": 3.948}, "sites": [["Y", "1a", 0, 0, 0], ["Co", "2c", "1/3", "2/3", 0], ["Ga", "3g", 0.5, 0, 0.5]], "relaxed_in": "r²SCAN", "starting_structure": "a calculated one from the Alexandria database"}, "values": {"magnetic_order": "antiferromagnetic", "kind_of_order_is_decided_in_this_method": true, "net_moment_μB_per_formula_unit": 0.0, "site_moments_μB": {"Co": [1.23, -1.23]}, "list_of_orders": [{"order": "the ground state's order (spins opposed in all of the Co–Co pairs at 3.00 Å and all at 3.95 Å)", "energy_meV_per_magnetic_atom": -25}, {"order": "parallel spins", "energy_meV_per_magnetic_atom": 0}, {"order": "spins opposed in 2/3 of the Co–Co pairs at 3.00 Å and all at 3.95 Å", "energy_meV_per_magnetic_atom": 4.2}, {"order": "spins opposed in 1/3 of the Co–Co pairs at 3.00 Å and none at 3.95 Å", "energy_meV_per_magnetic_atom": 8.4}]}, "ground_state": {"method": "r²SCAN", "program": "dft", "energy_above_hull_meV_per_atom": 81}, "notes_on_the_results": {"notes": ["By their coarse meshes of k-points, the list's energies can be several meV off.", "Another structure of this formula, one from OQMD in space group Cmcm, lies 26 meV per atom below the crystal.", "Spins are opposed in all of the Co–Co pairs at 3.01 Å and in all at 3.95 Å.", "This is the lowest state found from nine collinear starts. The list's distances and energies, per Co, are from rougher runs with fewer k-points, on the structure relaxed from parallel spins. With the two compared states relaxed and with the full k-points, this state lies 29 meV per Co below parallel spins. The list leaves out further states, from +23 up."]}}